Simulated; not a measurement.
{"formula": "La2RuAu", "space_group": "P4/mmm", "property": "electric field gradients and quadrupole couplings", "method": {"name": "r²SCAN", "program": "dft", "known_error": "In our tests on 74 crystals, 83 quadrupole couplings of various elements lay typically 10% from the measured ones, and within 25% four times in five, though small ones can be far off."}, "notes": ["Spin–orbit coupling is left out, which can move the gradients at and beside Au. In our tests it moved some heavy elements' by next to nothing, and Bi's in Bi₂Se₃ by over half."], "caution": "Some of these results are doubtful; see the notes after them.", "values": {"sites": null}, "structure": {"cell": {"a": 3.565, "c": 7.723}, "sites": [["La", "2g", 0, 0, 0.2291], ["Ru", "1c", 0.5, 0.5, 0], ["Au", "1d", 0.5, 0.5, 0.5]], "relaxed_in": "r²SCAN", "starting_structure": "a calculated one from the Alexandria database"}, "ground_state": {"method": "r²SCAN", "program": "dft", "energy_above_hull_meV_per_atom": 64, "magnetic_order": "none"}, "notes_on_the_results": {"notes": ["The gradients are for atoms at rest. Vzz is the tensor's principal value of largest size, in 10²¹ V/m², and η its asymmetry. C_Q is the size of eQVzz/h, for ¹⁹⁷Au, which has spin 3/2 and Q = +547 mb (Stone, IAEA, INDC(NDS)-0833, 2021). None is given as a value, since a gradient at Au didn't settle.", "The gradient at Au didn't settle, since its Vzz of about −0.15 changes by 0.10 on a coarser mesh of k-points.", "Vzz at other sites: La −5.13, Ru +1.20.", "At another element's site that isn't called unsure, a coarser mesh of k-points may change the gradient by up to a quarter, or by 0.04 × 10²¹ V/m² where it is small.", "The remaining notes are on the crystal's structure and ground state.", "Another structure of this formula, one from OQMD in space group Amm2, lies 60 meV per atom below the crystal."]}, "run_times": {"this_property": ["r²SCAN single point with electric field gradients (4 atoms, 9,680 k-points, 800 eV cutoff): 86 s on 16 vCPUs (Intel Xeon).", "r²SCAN single point with electric field gradients (4 atoms, 4,046 k-points, 800 eV cutoff): 2.2 min on 4 vCPUs (Intel Xeon).", "Together these used 32 vCPU-minutes."]}}